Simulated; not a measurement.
{"material": "Nb₄N₅ on BAs(001)", "family": "metallic compounds on III–V and II–VI semiconductors", "design": {"semiconductor": "BAs", "face": "(001)", "contact": "Nb4N5"}, "name": "Nb₄N₅ on BAs(001)", "semiconductor": "BAs", "semiconductor_face": "(001)", "contact": "Nb4N5", "contact_structure": "relaxed from COD 1539323", "contact_space_group": "I4/m", "spin": "none, so any magnetic order is left out", "terminating_element": null, "segregated_element": null, "method": "Periodic cells of alternating semiconductor and contact, each with two interfaces and its own orientation of the contact, which takes the strain. The learned potential PET-MAD chose each cell's endings and arrangement. Our DFT code then relaxed all but the semiconductor's middle in r²SCAN (PAW, 480 eV). A barrier joins r²SCAN's Fermi level to the bulk's HSE06 band edges through the electrostatic potential in that middle, with spin–orbit coupling in the valence edge. It and the interface energy are means of the cell's two interfaces. The interface energy is against the bulk semiconductor and the strained contact, whose strain energy is the learned potential's, at the chemical potentials given, which are in the middle of any range that is left free, and against the pure element for any added atoms. That with no reservoir has each cell at the potentials that favour it least, of those that the two crystals allow. A relaxation has settled once its forces are under 0.12 eV/Å and the next step promises under 0.03 eV, or once they are under 0.35 eV/Å and two steps have gained under 0.03 eV.", "check_against_measurements": {"summary": "This method failed its comparison with measurements on such contacts. Against 47 published barriers of cleanly laid contacts on III–V crystals, nearly all pure metals and two on an antimony-covered face, it was 0.30 eV off (root mean square), and 0.19 eV too low on average. The difference between two contacts on one crystal was 0.22 eV off, which is worse than the 0.17 eV of predicting none, though the difference between two semiconductors under one metal did beat that. These compounds, the ordered alloys and interface energies are unchecked. So these values are this method's, and aren't known to be a real contact's.", "properties": {}}, "notes": ["with one cell, the barrier is that of the arrangement found, and another search could give a different one", "arsenic's chemical potential is against its layers as r²SCAN relaxed them, which lie much further apart than in grey arsenic", "every interface is clean and at 0 K; the search lets the outer 3 to 4 Å of each crystal mix, which for a reactive metal can take up most or all of the contact, as that may be only 11 Å thick", "the search is short and can miss the lowest arrangement, and the barriers have no image lowering or band bending", "the k-mesh is shifted to leave out the zone's centre, so states at a band's very edge aren't sampled; a negative barrier means that the Fermi level lies in the band, and its size is rough", "VASP supplied the band edges' small steps from the k-mesh to the true extrema, and the spin–orbit shift"], "caution": "Some of these results are doubtful; see the notes after them.", "electron_barrier_eV": 1.7, "hole_barrier_eV": 0.06, "hse06_band_gap_eV": 1.76, "interface_energy_J_per_m2": 1.22, "interface_energy_with_no_reservoir_J_per_m2": 1.54, "values_are": "means over the cells", "cells_without_a_result": 0, "barrier_standard_error_eV": 0.14, "barrier_standard_error_is": "from the 0.14 eV by which such a contact's cells usually scatter", "chemical_potentials_against_the_elements_eV": {"B": -0.1, "As": -0.1, "Nb": -1.39, "N": -1.11}, "cells": [{"contact_face": "(001)", "contact_strains_percent": [-1.6, -1.6], "area_angstrom2": 45.8, "formula": "As40B36N35Nb29", "electron_barrier_eV": 1.7, "hole_barrier_eV": 0.06, "interface_energy_J_per_m2": 1.22, "rough_electron_barriers_at_the_semiconductors_upper_and_lower_faces_from_the_field_in_its_middle_eV": [1.57, 1.83], "k_mesh": [4, 4, 1], "largest_force_eV_per_angstrom": 0.435, "relaxation_settled": false, "thickest_mixed_layer_angstrom": 0.0, "contact_atoms": 64, "contact_atoms_over_3.6_angstrom_from_the_semiconductors": 45, "structure_from_the_learned_potential": {"lattice_angstrom": [[6.769, 0.0, 0.0], [0.0, 6.769, 0.0], [2.332, 1.964, 40.007]], "species": ["N", "N", "N", "N", "Nb", "Nb", "Nb", "Nb", "N", "Nb", "Nb", "Nb", "Nb", "N", "N", "N", "N", "N", "As", "As", "As", "As", "B", "B", "B", "B", "As", "As", "As", "As", "B", "B", "B", "B", "As", "As", "As", "As", "B", "B", "B", "B", "As", "As", "As", "As", "B", "B", "B", "B", "As", "As", "As", "As", "B", "B", "B", "B", "As", "As", "As", "As", "B", "B", "B", "B", "As", "As", "As", "As", "B", "B", "B", "B", "As", "As", "As", "As", "B", "B", "B", "B", "As", "As", "As", "As", "B", "B", "B", "B", "As", "As", "As", "As", "Nb", "N", "N", "N", "N", "N", "Nb", "Nb", "Nb", "Nb", "Nb", "Nb", "N", "Nb", "Nb", "N", "N", "N", "N", "Nb", "Nb", "N", "N", "N", "Nb", "Nb", "N", "N", "Nb", "Nb", "N", "N", "N", "Nb", "Nb", "N", "N", "Nb", "Nb", "N", "N", "N", "Nb", "Nb", "N", "N"], "cartesian_positions_angstrom": [[1.36, 5.73, -16.26], [5.396, 4.451, -16.254], [4.022, 0.341, -16.236], [2.734, 3.079, -16.226], [6.088, 6.526, -16.28], [0.668, 3.648, -16.278], [4.811, 2.387, -16.263], [1.944, 1.029, -16.259], [6.763, 1.702, -16.289], [1.393, 5.922, -14.183], [5.359, 4.26, -14.176], [4.22, 0.316, -14.179], [2.533, 3.087, -14.166], [6.145, 6.356, -14.155], [0.614, 3.828, -14.151], [4.639, 2.325, -14.115], [2.114, 1.084, -14.109], [3.382, 5.092, -13.995], [5.127, 3.922, -11.362], [1.648, 6.24, -11.36], [5.001, 6.433, -11.33], [1.776, 3.73, -11.333], [6.739, 6.676, -10.195], [0.033, 3.483, -10.196], [3.336, 6.667, -10.154], [3.435, 3.492, -10.154], [6.771, 1.696, -9.103], [3.386, 1.696, -9.084], [6.77, 5.08, -8.878], [3.386, 5.079, -8.85], [1.688, 1.707, -7.853], [5.082, 1.683, -7.853], [5.083, 5.076, -7.703], [1.687, 5.081, -7.703], [1.695, 0.036, -6.585], [5.076, 3.354, -6.584], [5.087, 0.026, -6.58], [1.684, 3.364, -6.579], [3.381, 3.366, -5.386], [3.388, 6.79, -5.386], [-0.004, 3.365, -5.381], [0.005, 6.791, -5.381], [3.385, 5.078, -4.201], [3.385, 1.694, -4.179], [0.001, 5.078, -4.199], [0.0, 1.694, -4.176], [5.077, 1.692, -2.992], [5.077, 5.077, -2.992], [1.692, 1.692, -2.992], [1.692, 5.077, -2.992], [5.077, 3.384, -1.795], [5.077, 6.769, -1.795], [1.692, 3.384, -1.795], [1.692, 6.769, -1.795], [0.0, 6.769, -0.598], [0.0, 3.384, -0.598], [3.384, 6.769, -0.598], [3.384, 3.384, -0.598], [0.0, 1.692, 0.598], [0.0, 5.077, 0.598], [3.384, 1.692, 0.598], [3.384, 5.077, 0.598], [1.692, 5.077, 1.795], [1.692, 1.692, 1.795], [5.077, 5.077, 1.795], [5.077, 1.692, 1.795], [1.692, 6.769, 2.992], [1.692, 3.384, 2.992], [5.077, 6.769, 2.992], [5.077, 3.384, 2.992], [3.373, 3.387, 4.188], [3.374, 6.772, 4.187], [0.01, 3.378, 4.188], [0.01, 6.763, 4.188], [3.362, 5.082, 5.385], [3.368, 1.697, 5.385], [0.02, 5.069, 5.385], [0.016, 1.684, 5.385], [5.075, 5.074, 6.519], [5.077, 1.689, 6.538], [1.691, 1.69, 6.623], [1.69, 5.074, 6.645], [5.079, 3.396, 7.697], [5.071, 6.752, 7.701], [1.695, 3.364, 7.859], [1.683, 0.017, 7.86], [6.702, 3.424, 8.978], [3.46, 3.324, 8.984], [3.443, 6.723, 8.976], [6.687, 0.052, 8.99], [6.6, 5.151, 10.173], [3.568, 4.995, 10.166], [6.328, 1.778, 10.166], [3.808, 1.606, 10.166], [5.076, 5.099, 12.378], [5.688, 0.246, 12.767], [1.647, 1.633, 12.843], [4.407, 3.073, 12.871], [3.01, 5.728, 12.975], [0.266, 4.323, 12.988], [2.388, 3.674, 12.998], [6.38, 2.231, 12.985], [3.664, 1.018, 12.985], [0.893, 6.374, 13.074], [1.629, 1.704, 15.044], [4.286, 2.933, 15.062], [2.302, 3.697, 15.142], [3.11, 5.644, 15.143], [0.256, 4.392, 15.148], [0.962, 6.418, 15.084], [3.693, 0.894, 15.106], [6.343, 2.309, 15.109], [5.051, 4.969, 15.109], [5.016, 5.116, 17.308], [6.429, 2.214, 17.29], [1.696, 1.582, 17.252], [2.967, 5.715, 17.286], [5.718, 0.283, 17.292], [3.773, 0.988, 17.27], [0.883, 6.328, 17.264], [0.277, 4.282, 17.295], [4.407, 3.029, 17.267], [1.631, 1.731, 19.413], [3.031, 5.603, 19.411], [5.081, 4.991, 19.463], [6.34, 2.331, 19.436], [2.33, 3.664, 19.424], [0.388, 4.363, 19.417], [4.258, 2.964, 19.42], [3.658, 0.913, 19.428], [1.004, 6.421, 19.43], [4.998, 5.105, 21.618], [6.427, 2.225, 21.597], [1.694, 1.594, 21.55], [2.962, 5.744, 21.554], [5.713, 0.281, 21.585], [3.773, 1.002, 21.593], [0.88, 6.334, 21.603], [0.261, 4.298, 21.563], [4.395, 3.037, 21.565]]}, "structure_relaxed_in_r2scan": {"lattice_angstrom": [[6.769, 0.0, 0.0], [0.0, 6.769, 0.0], [2.478, 2.093, 40.087]], "species": ["N", "N", "N", "N", "Nb", "Nb", "Nb", "Nb", "N", "Nb", "Nb", "Nb", "Nb", "N", "N", "N", "N", "N", "As", "As", "As", "As", "B", "B", "B", "B", "As", "As", "As", "As", "B", "B", "B", "B", "As", "As", "As", "As", "B", "B", "B", "B", "As", "As", "As", "As", "B", "B", "B", "B", "As", "As", "As", "As", "B", "B", "B", "B", "As", "As", "As", "As", "B", "B", "B", "B", "As", "As", "As", "As", "B", "B", "B", "B", "As", "As", "As", "As", "B", "B", "B", "B", "As", "As", "As", "As", "B", "B", "B", "B", "As", "As", "As", "As", "Nb", "N", "N", "N", "N", "N", "Nb", "Nb", "Nb", "Nb", "Nb", "Nb", "N", "Nb", "Nb", "N", "N", "N", "N", "Nb", "Nb", "N", "N", "N", "Nb", "Nb", "N", "N", "Nb", "Nb", "N", "N", "N", "Nb", "Nb", "N", "N", "Nb", "Nb", "N", "N", "N", "Nb", "Nb", "N", "N"], "cartesian_positions_angstrom": [[1.362, 5.698, -16.281], [5.431, 4.446, -16.302], [4.017, 0.343, -16.286], [2.765, 3.044, -16.255], [6.076, 6.512, -16.232], [0.695, 3.625, -16.261], [4.821, 2.379, -16.208], [1.973, 0.99, -16.263], [6.775, 1.684, -16.269], [1.379, 5.99, -14.148], [5.379, 4.144, -14.139], [4.325, 0.308, -14.122], [2.468, 3.073, -14.131], [6.162, 6.327, -14.078], [0.622, 3.814, -14.105], [4.652, 2.292, -14.034], [2.134, 1.061, -14.08], [3.397, 5.043, -14.046], [5.126, 3.9, -11.382], [1.647, 6.257, -11.388], [4.984, 6.446, -11.354], [1.785, 3.707, -11.356], [6.734, 6.68, -10.222], [0.039, 3.476, -10.218], [3.328, 6.668, -10.173], [3.441, 3.486, -10.172], [6.769, 1.692, -9.104], [3.386, 1.692, -9.082], [6.769, 5.079, -8.904], [3.386, 5.078, -8.87], [1.688, 1.705, -7.86], [5.081, 1.683, -7.858], [5.084, 5.076, -7.718], [1.686, 5.078, -7.721], [1.693, 0.031, -6.596], [5.077, 3.355, -6.59], [5.087, 0.025, -6.59], [1.682, 3.361, -6.589], [3.38, 3.366, -5.394], [3.387, 6.788, -5.396], [-0.002, 3.365, -5.386], [0.004, 6.789, -5.389], [3.385, 5.078, -4.204], [3.385, 1.692, -4.184], [-0.0, 5.078, -4.201], [-0.0, 1.692, -4.18], [5.077, 1.692, -2.992], [5.077, 5.077, -2.992], [1.692, 1.692, -2.992], [1.692, 5.077, -2.992], [5.077, 3.384, -1.795], [5.077, 6.769, -1.795], [1.692, 3.384, -1.795], [1.692, 6.769, -1.795], [0.0, 6.769, -0.598], [0.0, 3.384, -0.598], [3.384, 6.769, -0.598], [3.384, 3.384, -0.598], [0.0, 1.692, 0.598], [0.0, 5.077, 0.598], [3.384, 1.692, 0.598], [3.384, 5.077, 0.598], [1.692, 5.077, 1.795], [1.692, 1.692, 1.795], [5.077, 5.077, 1.795], [5.077, 1.692, 1.795], [1.692, 6.769, 2.992], [1.692, 3.384, 2.992], [5.077, 6.769, 2.992], [5.077, 3.384, 2.992], [3.369, 3.383, 4.188], [3.369, 6.766, 4.185], [0.014, 3.381, 4.188], [0.014, 6.767, 4.188], [3.356, 5.078, 5.385], [3.354, 1.689, 5.381], [0.025, 5.072, 5.388], [0.019, 1.687, 5.383], [5.072, 5.074, 6.515], [5.068, 1.685, 6.508], [1.686, 1.688, 6.641], [1.694, 5.075, 6.657], [5.072, 3.375, 7.668], [5.063, 6.767, 7.679], [1.689, 3.373, 7.875], [1.69, 0.004, 7.882], [6.669, 3.42, 8.967], [3.482, 3.314, 8.978], [3.47, 6.723, 8.999], [6.663, 0.06, 8.977], [6.39, 5.138, 10.121], [3.721, 4.986, 10.153], [6.36, 1.774, 10.172], [3.825, 1.616, 10.192], [5.345, 5.149, 12.911], [5.832, 0.361, 12.904], [1.796, 1.731, 12.812], [4.526, 3.105, 13.055], [3.151, 5.875, 12.948], [0.476, 4.336, 12.804], [2.508, 3.924, 12.995], [6.597, 2.27, 12.986], [3.714, 1.057, 13.014], [1.013, 6.425, 13.052], [1.793, 1.829, 15.051], [4.475, 3.063, 15.257], [2.478, 3.768, 15.198], [3.216, 5.723, 15.174], [0.484, 4.5, 15.025], [1.157, 6.55, 15.135], [3.841, 1.035, 15.166], [6.498, 2.441, 15.156], [5.22, 5.123, 15.106], [5.159, 5.268, 17.368], [6.599, 2.362, 17.414], [1.854, 1.715, 17.289], [3.102, 5.841, 17.304], [5.877, 0.417, 17.336], [3.928, 1.117, 17.351], [1.032, 6.451, 17.384], [0.401, 4.424, 17.28], [4.53, 3.184, 17.319], [1.763, 1.863, 19.456], [3.188, 5.721, 19.413], [5.244, 5.106, 19.525], [6.494, 2.429, 19.521], [2.49, 3.788, 19.47], [0.552, 4.49, 19.449], [4.432, 3.064, 19.423], [3.797, 1.031, 19.518], [1.152, 6.545, 19.51], [5.147, 5.218, 21.72], [6.586, 2.355, 21.635], [1.854, 1.72, 21.646], [3.116, 5.847, 21.629], [5.865, 0.396, 21.65], [3.917, 1.12, 21.71], [1.043, 6.444, 21.654], [0.418, 4.415, 21.655], [4.538, 3.152, 21.638]]}}], "notes_on_the_results": {"notes": ["in cell 1 the two interfaces together are rich in the semiconductor's anions, as the search could choose among a face's endings and add atoms; a real contact with fewer to draw on could have another barrier", "the relaxation of cell 1 stopped before it had settled, so those values aren't a fully relaxed interface's", "at hole barriers under 0.23 eV the Fermi level is inside r²SCAN's own valence band, whose holes may hold the barrier up", "the search could add or remove atoms at the chemical potentials given, as if from a reservoir, and the interface energy includes what that gained; had the two crystals been their only source, with pure elements left over, the same cells would give 1.54 J/m², or less if those elements reacted in turn"]}, "run_times": ["structure search with the learned potential PET-MAD (140 atoms): 471 s on 16 vCPUs (Intel Xeon).", "r²SCAN relaxation in our DFT code (140 atoms): 930 s on 16 vCPUs (Intel Xeon).", "r²SCAN single point in our DFT code (140 atoms): 522 s on 16 vCPUs (Intel Xeon)."]}